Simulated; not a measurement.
{"formula": "Ba2RhTeO6", "space_group": "R-3m", "property": "lattice thermal conductivity", "of": {"temperature_K": 300}, "method": {"name": "the phonons' Boltzmann equation by relaxation times, with three-phonon and isotope scattering, and wave-like tunnelling between branches, on forces from r²SCAN", "program": "The DFT code and phono3py 4.13, with our own scripts for the force constants", "known_error": "In our tests near 300 K, some in PBEsol, crystals that were too anharmonic for this method or had imaginary modes came out at 0.3 to 4 times the measured value."}, "notes": ["The crystal is taken as perfectly ordered, and any mixing of its elements on one kind of site, as in a solid solution, would usually lower the conductivity, and greatly if their masses differ widely.", "An element's sites are numbered in the order in which the structure lists them.", "Wavevectors q are in the reciprocal axes of the conventional cell.", "The values leave out spin–orbit coupling."], "caution": "Some of these results are doubtful; see the notes after them.", "structure": {"cell": {"a": 5.84, "c": 30.12}, "sites": [["Ba", "6c", 0, 0, 0.1207], ["Ba", "6c", 0, 0, 0.2915], ["Rh", "6c", 0, 0, 0.411], ["Te", "3a", 0, 0, 0], ["Te", "3b", 0, 0, 0.5], ["O", "18h", 0.152, 0.848, 0.4604], ["O", "18h", 0.1667, 0.8333, 0.0398]], "relaxed_in": "r²SCAN", "starting_structure": "a calculated one from the Alexandria database"}, "values": {"conductivity_W_per_m_K": null}, "ground_state": {"method": "r²SCAN", "program": "dft", "energy_above_hull_meV_per_atom": 87, "magnetic_order": "none"}, "notes_on_the_results": {"notes": ["The conductivity isn't settled, since the fitted force constants give imaginary phonons, among them a long sound wave of 8i cm⁻¹ at q = (1/12, 0, 1/12) (in the Brillouin zone of R-3m), moving the atoms mostly along c, with 41% of its kinetic energy on Ba (22% on Ba2 and 19% on Ba1), 20% on O (12% on O2), 20% on Te (10% on Te2) and 19% on Rh, which may be the fit's error or a real instability.", "With the imaginary modes simply left out, phono3py gives 1.4 W/(m K) at 300 K, as a mean over directions, with principal values from 1.3 to 1.6. That is by relaxation times and tunnelling, and without four-phonon scattering. It may be far off, and counts as no value. In our test in DFT, five real crystals with modes of up to 110i cm⁻¹ came out at 0.3 to 1.9 times their measured conductivities.", "Its harmonic spectrum, by frozen waves, leaves it unsettled whether any mode is imaginary. The lowest came out at 8i cm⁻¹ at q = (0, 0, 3/4).", "The remaining notes are on the crystal's structure and ground state.", "In our tests on compounds of Rh, Ir, Pd, Pt or Au with oxygen or a halogen, so narrow a gap in r²SCAN was typically 45 to 65% narrower than HSE06's, which may itself be too wide."]}, "run_times": {"this_property": ["Drawing of randomly displaced supercells: 2 s on 4 vCPUs (AMD EPYC).", "r²SCAN single point, 74 runs: from 8 s (60 atoms, 2×2×2 k-mesh) to 68 s (100 atoms, 6 k-points) on 16 vCPUs, summing to 35 min.", "r²SCAN DFPT permittivity and Born charges with their ground state (20 atoms, 81 k-points, 392-point k-mesh for the density and further k-points of its own for the field's response): 1.8 min on 16 vCPUs (Intel Xeon).", "phono3py, harmonic phonons, after a fit of force constants to given forces (20 atoms, 441 q-points): 1.8 min on 16 vCPUs (Intel Xeon).", "phono3py, phonon Boltzmann transport by relaxation times with three-phonon scattering, after a fit of force constants to given forces (20 atoms, 441 q-points): 3.7 min on 16 vCPUs (Intel Xeon).", "Together these used 11 vCPU-hours."]}}